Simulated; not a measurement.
{"formula": "Ca2ZnMoO6", "space_group": "P2_1/c", "property": "lattice thermal conductivity", "of": {"temperature_K": 300}, "method": {"name": "the phonons' Boltzmann equation with three-phonon, four-phonon and isotope scattering, and wave-like tunnelling between branches, on forces from r²SCAN", "program": "The DFT code, phono3py 4.13 and FourPhonon 1.3, with our own scripts for the force constants", "known_error": "In our test of r²SCAN near 300 K on 44 crystals that are bonded in three dimensions, it lay typically 13% above single crystals' measured values and 50% above polycrystals', and one in ten was off by a factor of 2."}, "notes": ["The crystal is taken as perfectly ordered, and any mixing of its elements on one kind of site, as in a solid solution, would usually lower the conductivity, and greatly if their masses differ widely.", "The conductivity is a mean over directions, for the perfect lattice as it is at 0 K, whether or not that survives to this temperature.", "The force constants were fitted to the forces in 70 randomly displaced supercells, with Born charges found by perturbation theory with r²SCAN.", "The strongest bonds set the cubic forces' share, which says little of a loosely held atom.", "The carriers' medians are weighted by the heat that each mode carries, and that of the free path needn't be the product of the other two. These medians follow whichever modes still carry the heat, so more scattering can raise them.", "Branches are counted from the lowest at each wavevector.", "The phonons' mesh has 315 wavevectors, and a listed mode's share of the heat is that of all its equivalent wavevectors together. The modes nearest Γ also stand for the longer waves that the mesh misses, so their shares, and those of the lowest frequencies, depend on the mesh.", "Tunnelling between branches is in the conductivity, and is left out of the shares of the heat and of the medians.", "An element's sites are numbered in the order in which the structure lists them.", "Wavevectors q are in the reciprocal axes of the conventional cell.", "The remaining notes are on the crystal's structure and ground state.", "The gap in r²SCAN is typically 20 to 30% too narrow, by our tests."], "values": {"conductivity_W_per_m_K": 3.3, "conductivity_by_axis_W_per_m_K": {"a": 3.2, "b": 3.0, "c": 3.5}, "principal_conductivities_W_per_m_K": [3.0, 3.2, 3.6], "isotopically_pure_conductivity_W_per_m_K": 3.3, "conductivity_in_100_nm_grains_W_per_m_K": 2.7, "conductivity_by_axis_within_one_100_nm_grain_W_per_m_K": {"a": 2.7, "b": 2.5, "c": 2.9}, "frequency_below_which_heat_is_carried_in_100_nm_grains_cm-1": {"50%": 86, "90%": 253}, "percent_of_heat_by_the_lowest_three_branches_in_100_nm_grains": 60, "lattice_thermal_diffusivity_mm2_per_s": 1.2, "isochoric_heat_capacity_MJ_per_m3_K": 2.83, "heat_carriers": {"median_free_path_nm": 15, "median_speed_km_per_s": 3.2, "median_lifetime_ps": 3.8, "percent_of_heat_capacity_that_carries_half_the_heat": 0.68}, "frequency_below_which_heat_is_carried_cm-1": {"50%": 78, "90%": 212}, "percent_of_heat_by_frequency_cm-1": {"0 to 50": 21, "50 to 100": 46, "100 to 150": 14, "150 to 200": 7, "200 to 250": 3, "250 to 300": 2, "300 to 350": 1, "350 to 400": 2, "over 400": 3}, "percent_of_heat_by_branch": {"1": 18, "2": 25, "3": 24, "4": 3, "5": 3, "6": 1, "7 to 60": 24}, "modes_that_carry_the_most_heat": [{"branch": 3, "at": "q = (1/9, 0, −1/5)", "equivalent_wavevectors": 2, "frequency_cm-1": 55, "speed_km_per_s": 6.8, "lifetime_ps": 13, "percent_of_heat": 4.3}, {"branch": 3, "at": "q = (1/9, 0, 0)", "equivalent_wavevectors": 2, "frequency_cm-1": 61, "speed_km_per_s": 7.0, "lifetime_ps": 11, "percent_of_heat": 4.0}, {"branch": 2, "at": "q = (0, 1/7, 0)", "equivalent_wavevectors": 2, "frequency_cm-1": 37, "speed_km_per_s": 4.2, "lifetime_ps": 23, "percent_of_heat": 3.4}, {"branch": 3, "at": "q = (0, 1/7, 1/5)", "equivalent_wavevectors": 4, "frequency_cm-1": 88, "speed_km_per_s": 6.6, "lifetime_ps": 5.3, "percent_of_heat": 3.1}, {"branch": 2, "at": "q = (0, 0, 1/5)", "equivalent_wavevectors": 2, "frequency_cm-1": 37, "speed_km_per_s": 4.0, "lifetime_ps": 23, "percent_of_heat": 2.8}, {"branch": 1, "at": "q = (0, 0, 1/5)", "equivalent_wavevectors": 2, "frequency_cm-1": 34, "speed_km_per_s": 3.7, "lifetime_ps": 24, "percent_of_heat": 2.6}, {"branch": 3, "at": "q = (1/9, 1/7, 0)", "equivalent_wavevectors": 4, "frequency_cm-1": 82, "speed_km_per_s": 6.4, "lifetime_ps": 4.7, "percent_of_heat": 2.5}, {"branch": 3, "at": "q = (0, 1/7, 0)", "equivalent_wavevectors": 2, "frequency_cm-1": 58, "speed_km_per_s": 6.5, "lifetime_ps": 6.6, "percent_of_heat": 2.4}], "heat_capacity_weighted_anharmonic_linewidth_percent_of_frequency": 3.4, "cubic_forces_at_classical_thermal_displacements_percent_of_harmonic": 16, "four_phonon_percent_of_heat_carrying_phonons_scattering": 10, "tunnelling_percent_of_conductivity": 19}, "structure": {"cell": {"a": 5.393, "b": 5.59, "c": 9.36, "beta": 124.9}, "sites": [["Ca", "4e", 0.2341, 0.0569, 0.7476], ["Zn", "2a", 0, 0, 0], ["Mo", "2d", 0.5, 0, 0.5], ["O", "4e", 0.1667, 0.1906, 0.4546], ["O", "4e", 0.2618, 0.716, 0.4483], ["O", "4e", 0.3533, 0.03, 0.2599]], "relaxed_in": "r²SCAN", "starting_structure": "a calculated one from the Alexandria database"}, "ground_state": {"method": "r²SCAN", "program": "dft", "energy_above_hull_meV_per_atom": 33, "magnetic_order": "none"}, "notes_on_the_results": {"notes": ["The direction of the lowest principal value lies along b.", "The conductivity would be 9% higher without four-phonon scattering, and unchanged in the relaxation-time approximation.", "Our own correction for the longest sound waves, which phono3py's mesh samples poorly, gives 14% of the conductivity.", "The grains' walls are taken to scatter every phonon. The conductivity in grains includes 0.63 W/(m K) of tunnelling, which was calculated again with the walls' scattering added to the modes' widths. The values by axis within one grain include tunnelling.", "Tunnelling isn't calculated again for the mean values without four-phonon scattering and with one isotope of each element, but is held at 0.63 W/(m K).", "By the fitted force constants, the lowest optical mode at Γ is 96 cm⁻¹, moving the atoms mostly along a, with 42% of its kinetic energy on Mo, 22% on Ca, 21% on O (11% on O1) and 15% on Zn; and the lowest mode of the waves that double the cell, at q = (0, 0, 1/2), is 74 cm⁻¹, moving the atoms mostly along a, with 32% of its kinetic energy on Mo, 25% on O, 23% on Ca and 20% on Zn. A mode can be low because its atoms are heavy, so these shares needn't show which atom is held most loosely.", "A separate calculation of its harmonic spectrum, by frozen waves, found no imaginary mode at its own wavevectors."]}, "run_times": {"this_property": ["Drawing of randomly displaced supercells: 2 s on 4 vCPUs (Intel Xeon).", "r²SCAN single point, 68 runs: from 6 s (80 atoms, 4 k-points) to 21 s (100 atoms, 4 k-points) on 16 vCPUs, summing to 13 min.", "r²SCAN single point, 6 runs (60 atoms, 6 k-points): 11 to 20 s each on 4 vCPUs, summing to 79 s.", "r²SCAN DFPT permittivity and Born charges with their ground state (20 atoms, 72 k-points, further k-points of its own for the field's response): 24 s on 16 vCPUs (Intel Xeon).", "phono3py and FourPhonon, phonon Boltzmann transport with three-phonon scattering and randomly sampled four-phonon processes, after a fit of force constants to given forces (20 atoms, 315 three-phonon q-points): 5.3 min on 16 vCPUs (AMD EPYC).", "Together these used 5.2 vCPU-hours."]}}